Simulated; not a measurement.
{"material": "amorphous Si₅₅Al₃₆Zr₉ oxide", "nominal_atomic_percent": {"Al": 12.77, "O": 64.54, "Si": 19.5, "Zr": 3.19}, "how_its_cells_were_made": "The learned potential PET-MAD-S 1.6 cooled 6 melts of about 100 atoms (starting temperature 3700 to 4200 K) at 81 to 93 K/ps, with its pressure corrected to DFT's, to 45% of their starting temperature, and then to 300 K in a few ps. VASP, in r²SCAN+rVV10 without spin, then relaxed each glass's atoms and volume at 0 K. Springs kept the hot anions from pairing. So fast a quench leaves more disorder than a real glass has, and the composition may really crystallise or unmix.", "cell": "Number 5 of 6. One cell's values scatter about the glass's.", "atoms_in_the_cell": {"Al": 14, "O": 67, "Si": 20, "Zr": 3}, "structure": {"method": "A learned potential's quench, last relaxed in r²SCAN+rVV10 by our DFT code.", "cubic_cell_side_angstrom": 11.395, "positions_angstrom": {"Al": [[8.0, 4.95, 10.02], [9.45, 9.57, 0.62], [10.23, 6.33, 11.05], [10.19, 6.95, 7.86], [3.37, 6.09, 7.33], [10.99, 1.04, 4.66], [1.39, 7.61, 9.43], [1.88, 4.82, 1.15], [4.72, 11.05, 6.35], [3.32, 8.83, 4.28], [5.64, 7.09, 5.45], [10.68, 0.4, 10.94], [9.46, 7.27, 2.22], [8.47, 8.34, 6.36]], "O": [[2.38, 6.43, 10.17], [10.14, 11.21, 3.79], [2.58, 0.94, 2.7], [4.67, 10.94, 1.69], [3.27, 0.58, 7.0], [9.22, 5.61, 1.31], [7.82, 2.01, 4.26], [5.01, 9.86, 7.57], [1.01, 0.41, 5.48], [10.57, 5.23, 7.61], [1.25, 8.36, 1.18], [9.98, 0.3, 9.34], [2.04, 7.98, 5.1], [7.67, 3.39, 6.38], [6.58, 5.73, 5.07], [10.01, 2.08, 5.68], [7.21, 4.53, 0.08], [7.2, 4.71, 2.73], [1.94, 3.22, 6.63], [0.92, 4.27, 9.33], [7.8, 1.6, 8.19], [1.51, 9.77, 7.03], [4.81, 7.12, 7.18], [8.62, 2.84, 1.56], [10.01, 7.82, 0.62], [11.08, 7.13, 9.46], [9.09, 6.71, 6.33], [6.73, 8.27, 6.39], [8.97, 9.28, 5.06], [7.48, 10.92, 3.55], [2.73, 4.15, 11.14], [3.41, 10.33, 5.32], [8.65, 2.17, 10.53], [4.3, 1.87, 0.71], [9.05, 4.42, 4.61], [3.38, 4.74, 8.5], [9.29, 0.24, 0.72], [2.09, 7.32, 7.73], [2.87, 2.02, 9.48], [7.22, 4.22, 8.72], [11.28, 7.64, 6.51], [2.62, 3.28, 4.14], [5.95, 0.45, 5.49], [2.25, 10.83, 0.63], [2.19, 6.09, 2.3], [1.7, 9.16, 10.07], [5.67, 1.45, 3.05], [11.13, 10.17, 0.11], [9.07, 9.17, 2.39], [0.29, 2.12, 3.5], [8.34, 9.34, 10.66], [0.69, 4.99, 5.02], [8.96, 8.4, 8.13], [0.54, 1.5, 11.2], [3.21, 5.32, 5.8], [1.78, 3.18, 1.71], [6.8, 0.99, 0.73], [9.85, 4.75, 10.14], [4.79, 8.01, 4.35], [6.49, 8.22, 9.06], [2.73, 9.62, 2.89], [8.43, 6.71, 10.02], [5.4, 2.63, 7.58], [8.7, 6.69, 3.73], [11.12, 7.03, 3.03], [0.4, 5.85, 0.66], [10.2, 2.77, 8.5]], "Si": [[6.72, 0.85, 4.13], [1.79, 2.33, 3.11], [1.39, 8.24, 6.51], [8.71, 2.88, 5.28], [2.1, 4.22, 5.36], [2.34, 4.9, 9.76], [8.09, 4.39, 1.4], [1.27, 9.6, 0.14], [3.09, 10.91, 2.07], [5.38, 1.01, 1.52], [0.9, 6.96, 1.86], [8.3, 1.55, 0.6], [2.15, 11.02, 6.2], [6.97, 2.96, 7.76], [5.71, 8.45, 7.69], [8.93, 10.19, 3.73], [7.76, 5.39, 4.07], [8.06, 8.25, 9.55], [10.77, 4.22, 8.84], [9.16, 1.64, 9.06]], "Zr": [[3.43, 2.56, 7.75], [2.42, 1.97, 11.39], [10.52, 6.13, 4.99]]}}, "density": {"method": "The volume that VASP's r²SCAN+rVV10 gave after the learned potential's quench.", "known_error": "It was 4% from the measured density (root mean square) in 45 oxide glasses and dense films.", "g_per_cm3": 2.56}, "thermal_conductivity": {"method": "Calculated by the harmonic theory of Allen and Feldman, in r²SCAN+rVV10 without spin, by our plane-wave PAW DFT code. That relaxed the cell's atoms again at its volume, to 0.003 eV/Å, and found its force constants by perturbation theory, at 500 eV and Γ. They were interpolated to 4×4×4 wavevectors, with the long-ranged forces of the Born charges. A mode's diffusivity sums its couplings to the others by the heat flux, and we gave that sum's delta function a Gaussian's standard deviation of 1.4 meV, which is four spacings of the lower half of the modes. The modes have Bose–Einstein statistics, and the structure is frozen at every temperature. Anharmonicity, the long free paths of sound waves, any electrons' heat and a film's interfaces are left out.", "known_error": "It usually reads low, and it failed its check on films. For about 55 bulk oxide glasses at room temperature, it gave a median 0.8 of the measured value, and 0.65 to 1.1 for eight in ten. About a quarter of those were measured as diffusivities, which we multiplied by our own heat capacities. For 19 oxide and nitride films the median was 0.8 too, but that range was 0.5 to 1.6, and it predicted the changes between one laboratory's films no better than assuming none. In–Zn and In–Ga–Zn oxides read 0.45 to 0.75, and no oxide of Hf or Zr could be checked. Other temperatures are nearly unchecked, and the cold values can be much lower still, as Si₃N₄'s was at 100 K.", "at_300_k_w_per_m_k": 0.819, "along_x_y_and_z_at_300_k_w_per_m_k": [0.824, 0.834, 0.799], "by_temperature_w_per_m_k": {"100 K": 0.387, "150 K": 0.549, "200 K": 0.666, "250 K": 0.753, "300 K": 0.819, "400 K": 0.91, "500 K": 0.967, "600 K": 1.0}}, "dielectric_response": {"method": "Perturbation theory in r²SCAN+rVV10 by our DFT code, on a shifted 2×2×2 mesh, with the ions' part from the harmonic modes at Γ. One soft mode can dominate that part in a cell.", "known_error": "These weren't themselves checked against measurements. In 356 oxide cells both constants were a median 2% above those of a method in VASP, whose static constant erred by about 25% against measured oxides. That one was 1.6 to 1.8 times too high for five of nine films with much La or Zr, and only 0.4 to 0.6 of the four highest measured constants, those of Nb₂O₅, SrTa₂O₆, LaLuO₃ and a bismuth borate.", "electronic_dielectric_constant": 2.4, "static_dielectric_constant": 5.4, "mean_born_charges_e": {"Al": 2.66, "O": -1.71, "Si": 3.19, "Zr": 4.51}}, "run_times": ["r²SCAN+rVV10 relaxation, perturbation theory with a field and Allen–Feldman sums in our DFT code (104 atoms): 537 s on 16 vCPUs (AMD EPYC)."]}